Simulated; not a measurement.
{"formula": "Cu2MnSn3S8", "space_group": "R-3m", "property": "magnetic ground state among collinear orders", "method": {"name": "r²SCAN", "program": "dft", "known_error": "On metals of V to Ni other than oxides and halides in our tests, it told rightly whether a magnet has a net moment or is an antiferromagnet in 82 of 96, made strong magnets' net moments 14% too large on average, and gave moments to 13 of 22 that have no magnetic order. Its competing phases and elements may have used any of our builds. Put on one zero, their energies agreed within 0.13 meV per atom in nine of ten, but about one magnetic run in fifty ended in another state."}, "notes": ["The moments are spins alone, and a site's is that within a sphere whose radius is about 0.4 of its atom's shortest bond.", "The values with spin–orbit coupling rest on a further run, with no atom moved and the spins started along c. All the others leave it out.", "Plain r²SCAN's moments in the antiferromagnetic metals that we tested were about right where the measured ones are large, but 1 to 2 μB too high where those are about 2 μB or less. Plain r²SCAN also gives moments, small or large, to many metals that have no magnetic order."], "caution": "Some of these results are doubtful; see the notes after them.", "values": {"magnetic_order": "antiferromagnetic", "kind_of_order_is_decided_in_this_method": true, "net_moment_μB_per_formula_unit": 0.0, "site_moments_μB": {"Mn": [4.3, -4.3]}, "with_spin_orbit": {"sizes_of_spin_moments_μB": {"Mn": 4.3}}, "without_it_on_the_same_k_points": {"sizes_of_spin_moments_μB": {"Mn": 4.3}}, "list_of_orders": [{"order": "the ground state's order (spins opposed in 2/3 of the Mn–Mn pairs at 7.35 Å)", "energy_meV_per_magnetic_atom": -11.4}, {"order": "spins opposed in all of the Mn–Mn pairs at 7.35 Å", "energy_meV_per_magnetic_atom": -11.4}, {"order": "spins opposed in 1/3 of the Mn–Mn pairs at 7.35 Å", "energy_meV_per_magnetic_atom": -7.6}, {"order": "parallel spins", "energy_meV_per_magnetic_atom": 0}]}, "structure": {"cell": {"a": 7.406, "c": 17.94}, "sites": [["Cu", "6c", 0, 0, 0.3879], ["Mn", "3a", 0, 0, 0], ["Sn", "9d", 0.5, 0, 0.5], ["S", "6c", 0, 0, 0.251], ["S", "18h", 0.1604, 0.8396, 0.0844]], "relaxed_in": "r²SCAN", "starting_structure": "a calculated one from the Materials Project"}, "ground_state": {"method": "r²SCAN", "program": "dft", "energy_above_hull_meV_per_atom": 0}, "notes_on_the_results": {"notes": ["By their coarse meshes of k-points, the list's energies can be several meV off.", "Spins are opposed in 2/3 of the Mn–Mn pairs at 7.35 Å and in 2/3 at 7.41 Å. The spins form alternating (012) layers, 5.2 Å apart. With its spins parallel, the net moment is 4.99 μB per formula unit, which counts the spin outside the spheres too.", "This is the lowest state found from four collinear starts. The list's distances and energies, per Mn, are from rougher runs with fewer k-points, on the structure relaxed from parallel spins. With the full k-points, and relaxed only where that promised a gain, this state lies 11.6 meV per Mn below parallel spins. Relaxing this order promised next to no gain, so its structure is the one to which the parallel start relaxed.", "The ground state's bands, in r²SCAN, touch or overlap only slightly, and that functional can close a real gap."]}}